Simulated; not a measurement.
{"formula": "Ca3C3S", "space_group": "Cm", "property": "elastic stiffness", "method": {"name": "r²SCAN, from the stresses under strains of about 1% with the atoms relaxed, at 0 K", "program": "dft", "known_error": "In our tests of r²SCAN on semiconductors and insulators without moments, the bulk modulus was typically 6% from the measured one (167 crystals), and the shear modulus 4%, mostly too high (57)."}, "notes": ["The constants are the independent ones, in Voigt's notation, with x along a and y in the plane of a and b.", "The first three moduli are a polycrystal's, as Hill's means of Reuss's and Voigt's bounds, and they give the sound speeds and the Debye temperature. The hydrostatic bulk modulus is a single crystal's, in the limit of zero pressure. The minimum conductivity is Cahill's estimate of what vibrations alone would carry in the same solid fully disordered, at high temperature, and isn't the crystal's.", "An elastically stable crystal can still have unstable vibrations.", "The remaining notes are on the crystal's structure and ground state.", "The gap in r²SCAN is typically 20 to 30% too narrow, by our tests."], "values": {"bulk_modulus_GPa": 59.3, "shear_modulus_GPa": 33.4, "young_modulus_GPa": 84.3, "poisson_ratio": 0.26, "elastically_stable": true, "elastic_constants_GPa": {"C11": 145, "C12": 31.3, "C13": 42.0, "C22": 147, "C23": 30.8, "C33": 67.2, "C44": 21.4, "C55": 37.8, "C66": 42.7, "C15": 5.7, "C25": 2.6, "C35": -4.0, "C46": 11.9}, "density_g_per_cm3": 2.56, "hydrostatic_bulk_modulus_GPa": 55.5, "bulk_modulus_bounds_GPa": [55.5, 63.0], "shear_modulus_bounds_GPa": [29.4, 37.4], "universal_anisotropy_index": 1.5, "bulk_over_shear_modulus": 1.78, "young_moduli_along_x_y_z_GPa": [116, 131, 50.7], "linear_compressibilities_along_x_y_z_per_TPa": [2.74, 3.81, 11.5], "longitudinal_sound_speed_km_per_s": 6.37, "transverse_sound_speed_km_per_s": 3.61, "mean_sound_speed_km_per_s": 4.02, "debye_temperature_K": 461, "minimum_lattice_thermal_conductivity_W_per_m_K": 1.1}, "structure": {"cell": {"a": 5.466, "b": 5.386, "c": 8.433, "beta": 99.84}, "sites": [["Ca", "2a", 0, 0, 0], ["Ca", "2a", 0.156, 0, 0.6635], ["Ca", "2a", 0.5608, 0, 0.2959], ["C", "2a", 0.4798, 0, 0.9885], ["C", "2a", 0.5718, 0, 0.8511], ["C", "2a", 0.6781, 0, 0.7202], ["S", "2a", 0.071, 0, 0.3353]], "relaxed_in": "r²SCAN", "starting_structure": "a calculated one from the Open Quantum Materials Database"}, "ground_state": {"method": "r²SCAN", "program": "dft", "energy_above_hull_meV_per_atom": 79, "magnetic_order": "none"}, "run_times": {"this_property": ["r²SCAN relaxation in a fixed cell for the elastic constants, 9 runs (7 atoms, 192 k-points): from 8 s (3 steps) to 16 s (5 steps) on 16 vCPUs (AMD EPYC), summing to 1.8 min."]}}